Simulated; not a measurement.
{"material": "amorphous SiO₂/largely crystalline HfO₂ with an oxide layer of 50% Al and 50% Sn", "family": "dipole layers between amorphous silica and largely crystalline hafnia", "design": {"dopant": "Al", "codopant": "Sn", "share": 50}, "added_cations_1e14_per_cm2": {"Al": 3.63, "Sn": 3.63}, "method": "Learned potentials made this structure. NEP89 quenched the two films, and PET-MAD relaxed them, and then, with every mass set to 25 u, melted the middle of the stack at 5000 K, held it at 3200 K for 4.5 ps, cooled it to 1400 K in 9 ps and then to 100 K, and relaxed it. r²SCAN at 500 eV (PAW, Γ point, dipole correction) then relaxed it for up to 12 steps, towards 0.12 eV/Å. Atoms tagged 0 stayed where the potentials put them, and those tagged 2 moved as one body. The undoped stacks' and crystalline oxides' values were calculated beforehand in the DFT code, with the same PAW files. A threshold shift is the vacuum step of a blank, which is the same stack with a layer of HfO₂, less this stack's.", "check_against_measurements": "This method missed its check: for six elements, differences between mean shifts were 0.32 V off, where 0.25 was allowed and predicting no change gives 0.44. That supports a large change's direction, and not its size. The other quantities are unchecked. Measured with Al alone, in other stacks: +40 mV for each 10¹⁴/cm² (Suarez-Segovia et al., IEEE Electron Device Letters), and +0.12 V for 0.56 nm of its oxide (Zheng et al., IEEE Transactions on Electron Devices, 2022). No measured shift was compared for Sn.", "limits": "There is no silicon channel, gate metal or fixed charge, and the layer was put at the interface by hand. The potentials have no explicit long-range electrostatics. PET-MAD's energies favour large dipoles more than r²SCAN's do, so it probably exaggerates differences between layers. The slab's free faces can set its gap. The melt's height is fixed by an assumed volume for each oxide, which the added thickness mostly repeats.", "note": "This is one small glass. Its step scatters from glass to glass by 0.6 to 1.2 V, depending on the layer, so only the mean of many is a prediction. A state's shares are as the DFT code divides it among the atoms, and another division would give other shares.", "zero_of_the_shifts": "The blank only adds HfO₂ to HfO₂, which should shift nothing, yet its vacuum step lies 0.26 ± 0.05 V from that of the stack with no layer, for an unknown cause. So the zero of these shifts is unsure by about that much, and those from the blank were mostly more negative than the measured ones.", "threshold_shift_of_all_cells_V": {"mean": 0.034, "standard_error": 0.079, "cells": 118, "mean_from_the_stack_with_no_layer": 0.298}, "r2SCAN": {"vacuum_step_hafnia_less_silica_eV": -1.276, "slab_gap_eV": 3.617, "highest_filled_state_shares": {"O": 0.93, "Si": 0.0, "Hf": 0.04, "Sn": 0.0, "Al": 0.03}, "lowest_empty_state_shares": {"O": 0.6, "Si": 0.04, "Hf": 0.02, "Sn": 0.32, "Al": 0.02}, "threshold_shift_V": -0.295, "largest_force_left_eV_per_angstrom": 0.104, "dopants": {"Al": {"effective_coordination_number": 3.79, "oxygen_bond_angstrom": 1.762, "share_of_its_oxygens_on_Si": 0.5, "share_of_its_oxygens_on_Hf": 0.43}, "Sn": {"effective_coordination_number": 4.67, "oxygen_bond_angstrom": 1.992, "share_of_its_oxygens_on_Si": 0.41, "share_of_its_oxygens_on_Hf": 0.47}}, "Si_O_Si_bridges": 40, "oxygens_on_one_Si": 16, "O_O_bonds": 0}, "structure_from_the_learned_potentials": {"cell_angstrom": [10.5, 10.5, 29.0], "elements": "O Si Si O O Si Si O O Si O O O O O O Si Si O O O O O Si O O O O O Si O O Si Si Si O O O O O Si O Si O O Si O Si O O O O O O Si Si Si O Si O Si O O O O O Si Si Si O O O O O O O Hf O O Hf Hf O Hf O Hf O O Hf O O O Hf O O Hf O Hf O O Hf O O O O Hf O O O Hf Hf O O O Hf O Hf O Hf O O O Hf O Hf O Hf O O O Hf O O Hf O O Hf O Hf O O O Hf O O Sn O O Al Sn Al Al O O O Al Sn O O Sn O O O O O O O", "tags": "0111011010010010000011001111000001011000110100110100011000110100110110001221211212112121121222211112112222122112222121112112211212111221221121221111111111111111111111", "positions_angstrom": [[3.617, 1.126, 7.492], [9.497, 0.43, 14.431], [7.765, 0.329, 12.013], [8.04, 0.647, 10.439], [2.63, 7.328, 5.665], [6.657, 4.741, 11.02], [3.037, 1.422, 11.586], [6.095, 4.151, 5.902], [7.93, 8.452, 14.672], [1.507, 3.139, 6.288], [9.418, 0.23, 6.119], [2.067, 8.36, 10.127], [2.141, 4.634, 6.049], [0.182, 6.115, 6.111], [6.188, 3.318, 10.328], [10.441, 2.784, 5.956], [6.279, 2.517, 6.092], [1.749, 6.162, 6.441], [7.219, 9.412, 6.971], [8.988, 1.961, 8.042], [2.16, 7.938, 12.706], [9.18, 0.175, 12.873], [2.459, 2.173, 5.391], [8.832, 9.543, 7.072], [4.062, 4.932, 14.226], [4.434, 8.297, 11.198], [10.109, 6.796, 11.292], [4.404, 2.094, 12.147], [9.32, 8.074, 6.676], [2.61, 7.685, 8.761], [4.846, 8.746, 6.432], [6.202, 2.205, 7.691], [6.778, 5.261, 6.893], [6.605, 8.682, 13.779], [9.443, 6.507, 7.047], [10.482, 1.409, 10.119], [6.951, 1.629, 12.553], [1.699, 2.822, 7.883], [9.465, 6.393, 8.679], [7.808, 2.2, 5.641], [3.226, 4.593, 15.546], [5.864, 6.119, 10.705], [3.26, 8.761, 6.208], [0.153, 4.468, 10.083], [5.09, 1.649, 5.376], [9.194, 1.832, 6.417], [2.939, 1.632, 9.979], [2.882, 8.736, 11.505], [9.324, 9.931, 8.57], [8.211, 5.052, 10.773], [3.969, 6.852, 9.074], [2.619, 8.9, 7.686], [6.53, 4.688, 8.392], [0.421, 1.278, 14.662], [5.717, 2.592, 12.942], [3.077, 2.262, 8.519], [6.088, 8.315, 7.338], [6.265, 6.781, 6.848], [9.617, 5.721, 10.185], [1.813, 2.244, 12.253], [3.602, 1.123, 5.861], [2.927, 10.327, 11.851], [8.343, 5.433, 6.548], [1.749, 6.509, 8.049], [6.981, 9.448, 12.336], [9.05, 0.795, 17.875], [5.746, 3.326, 8.77], [9.205, 0.886, 9.3], [5.144, 7.416, 10.041], [5.972, 8.356, 8.971], [3.092, 10.142, 5.358], [4.138, 3.494, 8.619], [2.48, 9.881, 16.197], [0.315, 7.977, 21.618], [0.363, 9.728, 23.573], [6.813, 2.659, 16.815], [1.729, 9.727, 22.098], [2.65, 5.952, 16.184], [6.684, 7.989, 18.139], [6.978, 2.72, 22.117], [0.155, 8.007, 19.544], [5.567, 0.975, 21.628], [6.274, 0.91, 15.647], [9.414, 6.411, 19.698], [9.57, 4.471, 23.209], [8.179, 0.96, 15.192], [8.422, 9.724, 23.638], [0.062, 4.582, 19.473], [6.601, 5.226, 15.296], [8.089, 4.47, 21.83], [9.044, 7.974, 17.351], [6.978, 6.221, 22.116], [3.165, 9.725, 23.632], [8.424, 6.224, 23.638], [1.729, 2.726, 22.095], [6.743, 9.846, 19.991], [5.232, 7.935, 19.519], [9.137, 4.737, 17.952], [9.582, 2.764, 19.364], [6.981, 9.722, 22.112], [1.479, 9.814, 19.857], [4.247, 9.739, 19.738], [5.608, 2.72, 23.589], [5.562, 4.47, 21.63], [1.728, 6.227, 22.098], [2.844, 7.977, 21.814], [9.437, 9.606, 19.652], [8.092, 7.972, 21.825], [9.568, 7.973, 23.208], [5.476, 4.412, 19.598], [4.184, 3.923, 16.776], [5.564, 7.966, 21.63], [8.423, 2.72, 23.642], [9.57, 0.974, 23.207], [5.609, 6.218, 23.589], [2.812, 9.677, 18.131], [0.312, 4.475, 21.617], [5.352, 0.969, 19.418], [1.162, 1.116, 17.655], [6.738, 6.226, 20.04], [0.365, 2.726, 23.574], [2.636, 2.681, 18.122], [1.603, 4.486, 18.169], [4.311, 4.474, 23.21], [5.607, 9.722, 23.579], [2.608, 6.395, 18.104], [1.447, 6.287, 19.968], [2.846, 0.974, 21.812], [6.622, 2.663, 19.955], [4.311, 7.973, 23.21], [4.14, 2.937, 19.431], [3.913, 8.006, 17.945], [0.035, 0.953, 19.446], [2.842, 4.479, 21.814], [0.364, 6.224, 23.575], [8.713, 2.787, 17.39], [0.317, 0.98, 21.616], [4.312, 0.973, 23.209], [9.761, 3.287, 15.898], [1.541, 2.517, 19.884], [8.095, 0.973, 21.822], [7.913, 6.319, 18.319], [3.166, 2.725, 23.625], [3.166, 6.227, 23.63], [0.467, 3.374, 14.37], [6.31, 0.24, 17.605], [1.144, 4.8, 13.118], [5.948, 4.127, 16.411], [0.223, 2.954, 11.312], [1.066, 0.263, 16.005], [5.638, 5.647, 13.953], [9.627, 2.995, 12.918], [1.362, 7.993, 17.976], [3.828, 1.003, 17.956], [9.364, 8.103, 15.55], [0.661, 6.69, 12.978], [6.158, 4.27, 12.588], [4.184, 6.033, 19.436], [7.902, 9.645, 18.297], [2.138, 3.355, 15.499], [6.447, 4.944, 17.923], [5.868, 7.285, 13.471], [10.141, 9.733, 15.424], [10.346, 6.982, 14.698], [5.762, 9.827, 14.614], [5.511, 2.454, 14.541]]}, "structure_after_r2SCAN": {"cell_angstrom": [10.5, 10.5, 29.0], "elements": "O Si Si O O Si Si O O Si O O O O O O Si Si O O O O O Si O O O O O Si O O Si Si Si O O O O O Si O Si O O Si O Si O O O O O O Si Si Si O Si O Si O O O O O Si Si Si O O O O O O O Hf O O Hf Hf O Hf O Hf O O Hf O O O Hf O O Hf O Hf O O Hf O O O O Hf O O O Hf Hf O O O Hf O Hf O Hf O O O Hf O Hf O Hf O O O Hf O O Hf O O Hf O Hf O O O Hf O O Sn O O Al Sn Al Al O O O Al Sn O O Sn O O O O O O O", "tags": "0111011010010010000011001111000001011000110100110100011000110100110110001221211212112121121222211112112222122112222121112112211212111221221121221111111111111111111111", "positions_angstrom": [[3.617, 1.126, 7.492], [9.499, 0.635, 14.255], [7.764, 0.443, 11.914], [7.972, 0.773, 10.341], [2.63, 7.328, 5.665], [6.706, 4.771, 10.928], [3.049, 1.466, 11.565], [6.095, 4.151, 5.902], [7.935, 8.598, 14.578], [1.507, 3.139, 6.288], [9.418, 0.23, 6.119], [2.088, 8.386, 10.123], [2.141, 4.634, 6.049], [0.182, 6.115, 6.111], [6.224, 3.317, 10.307], [10.441, 2.784, 5.956], [6.279, 2.517, 6.092], [1.749, 6.162, 6.441], [7.219, 9.412, 6.971], [8.988, 1.961, 8.042], [2.212, 7.999, 12.693], [9.233, 0.393, 12.681], [2.459, 2.173, 5.391], [8.832, 9.543, 7.072], [4.094, 5.026, 13.926], [4.454, 8.335, 11.169], [10.167, 6.795, 11.257], [4.397, 2.178, 12.121], [9.32, 8.074, 6.676], [2.61, 7.685, 8.761], [4.846, 8.746, 6.432], [6.202, 2.205, 7.691], [6.778, 5.261, 6.893], [6.626, 8.785, 13.644], [9.443, 6.507, 7.047], [10.483, 1.373, 10.109], [6.918, 1.694, 12.514], [1.699, 2.822, 7.883], [9.465, 6.393, 8.679], [7.808, 2.2, 5.641], [3.223, 4.804, 15.247], [5.893, 6.14, 10.659], [3.26, 8.761, 6.208], [0.211, 4.462, 10.072], [5.09, 1.649, 5.376], [9.194, 1.832, 6.417], [2.959, 1.609, 9.958], [2.918, 8.794, 11.485], [9.324, 9.931, 8.57], [8.256, 5.057, 10.706], [3.969, 6.852, 9.074], [2.619, 8.9, 7.686], [6.53, 4.688, 8.392], [0.374, 1.551, 14.503], [5.722, 2.72, 12.851], [3.077, 2.262, 8.519], [6.088, 8.315, 7.338], [6.265, 6.781, 6.848], [9.673, 5.712, 10.159], [1.824, 2.298, 12.188], [3.602, 1.123, 5.861], [2.968, 10.375, 11.851], [8.343, 5.433, 6.548], [1.749, 6.509, 8.049], [7.064, 9.526, 12.212], [9.052, 1.176, 17.71], [5.746, 3.326, 8.77], [9.2, 0.892, 9.273], [5.145, 7.43, 10.027], [5.972, 8.356, 8.971], [3.092, 10.142, 5.358], [4.138, 3.494, 8.619], [2.637, 10.174, 15.791], [0.542, 8.262, 21.223], [0.591, 10.013, 23.178], [6.661, 2.632, 16.735], [1.957, 10.011, 21.703], [2.695, 6.224, 15.781], [6.91, 8.179, 17.778], [7.206, 3.004, 21.722], [0.365, 8.301, 19.15], [5.794, 1.259, 21.233], [6.228, 0.975, 15.446], [9.628, 6.701, 19.401], [9.797, 4.755, 22.814], [8.121, 0.974, 14.979], [8.65, 10.009, 23.243], [0.33, 4.871, 19.121], [6.661, 5.31, 15.042], [8.317, 4.754, 21.435], [9.294, 8.25, 17.139], [7.206, 6.505, 21.721], [3.392, 10.009, 23.238], [8.651, 6.508, 23.243], [1.956, 3.01, 21.7], [6.934, 10.068, 19.631], [5.442, 8.249, 19.118], [9.469, 5.054, 17.627], [9.757, 3.095, 19.167], [7.209, 10.006, 21.717], [1.682, 10.084, 19.474], [4.436, 10.061, 19.328], [5.836, 3.004, 23.194], [5.79, 4.754, 21.235], [1.956, 6.511, 21.703], [3.072, 8.262, 21.419], [9.647, 9.893, 19.319], [8.32, 8.256, 21.43], [9.796, 8.257, 22.813], [5.664, 4.669, 19.204], [4.255, 4.241, 16.499], [5.791, 8.25, 21.234], [8.65, 3.004, 23.247], [9.798, 1.258, 22.812], [5.836, 6.503, 23.194], [2.992, 9.964, 17.734], [0.54, 4.76, 21.222], [5.546, 1.26, 18.985], [1.303, 1.318, 17.321], [6.937, 6.449, 19.646], [0.593, 3.01, 23.179], [2.805, 2.934, 17.706], [1.874, 4.781, 17.854], [4.539, 4.758, 22.815], [5.835, 10.007, 23.184], [2.819, 6.688, 17.7], [1.691, 6.611, 19.568], [3.074, 1.259, 21.417], [6.92, 2.934, 19.522], [4.539, 8.258, 22.815], [4.372, 3.155, 19.04], [4.12, 8.308, 17.553], [0.184, 1.262, 19.107], [3.07, 4.763, 21.419], [0.592, 6.508, 23.18], [8.5, 3.195, 17.476], [0.545, 1.264, 21.221], [4.54, 1.257, 22.814], [9.427, 3.385, 15.775], [1.737, 2.798, 19.486], [8.323, 1.257, 21.427], [8.158, 6.546, 18.02], [3.393, 3.01, 23.23], [3.393, 6.512, 23.235], [0.301, 3.631, 14.43], [6.408, 0.231, 17.299], [1.278, 4.932, 13.293], [6.0, 4.104, 16.028], [0.208, 2.922, 11.279], [1.17, 0.483, 15.693], [5.679, 5.756, 13.738], [9.606, 3.266, 12.832], [1.568, 8.284, 17.565], [4.047, 1.285, 17.462], [9.445, 8.316, 15.331], [0.731, 6.758, 12.924], [6.209, 4.337, 12.481], [4.444, 6.296, 18.962], [8.11, 9.884, 17.98], [2.137, 3.543, 15.442], [6.879, 4.916, 17.576], [5.932, 7.387, 13.294], [10.245, 9.917, 15.142], [10.303, 7.056, 14.573], [5.699, 9.901, 14.396], [5.55, 2.689, 14.468]]}, "run_times": ["melt and quench of 2 cells with the learned potential PET-MAD, 64 runs (166 atoms): 2,218 to 4,771 s each on 4 vCPUs (AMD EPYC, Intel Xeon).", "r²SCAN relaxation, 128 runs (166 atoms): 93 to 1,556 s each on 16 vCPUs (AMD EPYC, Intel Xeon).", "HSE06 single point, 4 runs (166 atoms): 420 to 564 s each on 16 vCPUs (AMD EPYC)."]}